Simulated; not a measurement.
{"formula": "Sr5Al9", "space_group": "R-3m", "property": "plasma frequency and Fermi velocity", "method": {"name": "r²SCAN", "program": "The DFT code and BoltzTraP2 26.3.1", "known_error": "In our tests on 28 metals, its plasma frequencies missed the measured ones by 13% in the median and were mostly too high, most of all in the magnets Fe and FeSn, at 1.7 and 2.6 times the measured."}, "notes": ["BoltzTraP2 interpolated the bands from 512 irreducible k-points. The sums over the Fermi surface are at 300 K, without spin–orbit coupling. The plasma frequency is Drude's, unscreened. All electrons are taken to have one mean free path λ, which isn't calculated. Correlations that make electrons heavier are left out."], "structure": {"cell": {"a": 5.861, "c": 35.613}, "sites": [["Sr", "3a", 0, 0, 0], ["Sr", "6c", 0, 0, 0.1832], ["Sr", "6c", 0, 0, 0.283], ["Al", "3b", 0, 0, 0.5], ["Al", "6c", 0, 0, 0.3764], ["Al", "18h", 0.1631, 0.8369, 0.1011]], "relaxed_in": "r²SCAN", "starting_structure": "a measured one from the Crystallography Open Database"}, "values": {"plasma_frequency_eV": 3.1, "rms_fermi_velocity_1e5_m_per_s": 4.82, "resistivity_times_mean_free_path_1e-16_ohm_m2": 26.3, "lowest_plasma_frequency_eV": 1.42, "highest_plasma_frequency_eV": 3.66, "resistivity_times_mean_free_path_along_best_axis_1e-16_ohm_m2": 19.3, "resistivity_times_mean_free_path_along_worst_axis_1e-16_ohm_m2": 93.0}, "ground_state": {"method": "r²SCAN", "program": "dft", "energy_above_hull_meV_per_atom": 0, "magnetic_order": "none"}, "notes_on_the_results": {"notes": ["The plasma frequency is 3.66 eV in the ab plane and 1.42 along c, with a root mean square of 3.10.", "The resistivity times λ is 19.3 × 10⁻¹⁶ Ω m² in the ab plane and 93.0 along c, with a harmonic mean of 26.3."]}, "run_times": {"this_property": ["r²SCAN single point with band energies, 7 runs (14 atoms, 196 k-points): from 5 s (bands at 35 k-points) to 26 s (bands at 320 k-points) on 16 vCPUs, summing to 2.1 min.", "BoltzTraP2, band interpolation and Boltzmann transport, 4 runs (14 atoms, 6 bands): from 3 s (35 irreducible k-points) to 4 s (512 irreducible k-points) on 4 vCPUs (AMD EPYC), summing to 14 s.", "Together these used 35 vCPU-minutes."]}}